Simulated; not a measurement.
{"material": "amorphous Ge₃₃Te₆₇", "nominal_atomic_percent": {"Ge": 33.0, "Te": 67.0}, "how_its_cells_were_made": "A learned potential (a NEP) cooled 6 melts of about 100 atoms (starting temperature 1200 K) at 0.7 to 2.1 K/ps, under 0.3 GPa, and another, PET-MAD, annealed them. VASP, in r²SCAN+rVV10 without spin, then relaxed each glass's atoms and volume at 0 K. The melts were cooled under a load, which was chosen to bring six trial glasses near their measured densities. So fast a quench leaves more disorder than a real glass has, and the composition may really crystallise or unmix.", "cells": 6, "density": {"method": "The volume that VASP's r²SCAN+rVV10 gave after the learned potential's quench.", "known_error": "It was about 4% under the measured density in 32 chalcogenide glasses and films.", "g_per_cm3": 5.43}, "thermal_conductivity": {"method": "Calculated by the harmonic theory of Allen and Feldman, in r²SCAN+rVV10 without spin, by our plane-wave PAW DFT code. That relaxed each cell's atoms again at its volume, to 0.003 eV/Å, and found its force constants by perturbation theory, at 300 eV and Γ. They were interpolated to 4×4×4 wavevectors, with the long-ranged forces of the Born charges. Those forces are left out in cells 1, 2, 3, 4 and 6, where the filled and empty levels at that k-point, which may be a defect's, lie within 0.5 eV, and the levels there are smeared by 0.05 eV. A mode's diffusivity sums its couplings to the others by the heat flux, and we gave that sum's delta function a Gaussian's standard deviation of 0.28 to 0.29 meV, which is four spacings of the lower half of the modes. The modes have Bose–Einstein statistics, and the structure is frozen at every temperature. Anharmonicity, the long free paths of sound waves, any electrons' heat and a film's interfaces are left out.", "known_error": "It usually reads low, and it failed its check on changes. For about 35 chalcogenide glasses and films at room temperature, it gave a median of about 0.75 of the measured value, and 0.6 to 1.15 for eight in ten. Most bulk selenides read about 0.7, as did Ge₂Sb₂Te₅, the best-measured film, while one laboratory's films and two Te-rich glasses mostly read high. It followed the changes among bulk Ge–Ga–Se glasses, but among like tellurides it did worse than assuming none. Other temperatures are unchecked, and many such glasses soften or crystallise below 600 K.", "numerical_tests": "In tests on about ten chalcogenide cells, another k-point moved the value at 300 K by up to 4%, and the recommended 500 eV by about 1% at most. Leaving out the Born charges' forces lowered it by 2 to 6%. VASP's force constants, with our own sum, gave 7% more in one cell. Twice the atoms moved GeSe₂'s by −1 ± 3%.", "at_300_k_w_per_m_k": 0.139, "its_standard_error_over_the_cells": 0.004, "by_cell_at_300_k_w_per_m_k": {"1": 0.155, "2": 0.13, "3": 0.136, "4": 0.144, "5": 0.135, "6": 0.136}, "thermal_diffusivity_at_300_k_mm2_per_s": 0.116, "by_temperature_w_per_m_k": {"100 K": 0.131, "150 K": 0.136, "200 K": 0.138, "250 K": 0.139, "300 K": 0.139, "400 K": 0.14, "500 K": 0.14, "600 K": 0.14}}, "minimum_thermal_conductivity": {"method": "Cahill and Pohl's formula, for comparison, with the speeds of sound from Voigt's averages of VASP's r²SCAN+rVV10 elastic constants. For those a learned potential proposed how the ions follow a strain.", "known_error": "It reads high. For about 35 chalcogenides, the value at 300 K was a median 1.3 times the measured one, and 1.1 to 2.1 for eight in ten. Such cells' Young's moduli average about 14% under the measured ones, so the speeds are probably a little low.", "longitudinal_and_transverse_speeds_km_per_s": [2.33, 1.28], "at_300_k_w_per_m_k": 0.26, "at_high_temperature_w_per_m_k": 0.26}, "thermodynamics": {"method": "Our harmonic sums over the same r²SCAN+rVV10 modes of our DFT code, at constant volume.", "known_error": "They weren't checked against measurements. They leave out anharmonicity, expansion, the glass transition and the configurational entropy.", "heat_capacity_j_per_g_k": {"100 K": 0.181, "150 K": 0.203, "200 K": 0.213, "250 K": 0.218, "300 K": 0.221, "400 K": 0.224, "500 K": 0.225, "600 K": 0.226}, "vibrational_entropy_at_300_k_j_per_k_and_mole_of_atoms": 47.1, "zero_point_energy_mev_per_atom": 20.2}, "vibrations": {"method": "Our sums over the same harmonic r²SCAN+rVV10 modes and Allen–Feldman diffusivities of our DFT code, with the cells pooled. A participation ratio is 1 where all atoms share a mode's energy equally.", "known_error": "They weren't checked against measurements. In four cells of various glasses, VASP's wavenumbers agreed within about 5 cm⁻¹ (root mean square). So small a cell describes the lowest band poorly, and overstates a localised mode's participation ratio.", "columns": ["per cent of the modes", "their mean diffusivity in mm²/s", "per cent of the conductivity at 300 K", "their mean participation ratio at Γ", "per cent of the infrared intensity at Γ, by the Born charges of cell 5"], "by_wavenumber_per_cm": {"0 to 20": [2.8, 0.502, 12.6, 0.35, 0.6], "20 to 40": [11.1, 0.277, 27.2, 0.46, 3.8], "40 to 60": [15.5, 0.188, 25.9, 0.46, 6.2], "60 to 80": [16.2, 0.133, 19.0, 0.46, 7.0], "80 to 100": [9.8, 0.081, 6.9, 0.32, 6.7], "100 to 120": [5.8, 0.04, 2.0, 0.18, 10.6], "120 to 140": [7.3, 0.036, 2.3, 0.19, 17.0], "140 to 160": [5.4, 0.022, 1.0, 0.11, 10.2], "160 to 180": [6.0, 0.015, 0.8, 0.1, 5.2], "180 to 200": [5.2, 0.015, 0.7, 0.09, 6.7], "200 to 220": [7.2, 0.016, 1.0, 0.1, 14.3], "220 to 240": [6.1, 0.013, 0.6, 0.08, 10.0], "240 to 260": [1.2, 0.003, 0.0, 0.04, 1.5], "260 to 280": [0.3, 0.0, 0.0, 0.02, 0.3]}}, "notes_on_the_results": {"remarks": ["1 of the 6 melts showed Bragg peaks at first, and ended amorphous only when cooled again, faster."]}, "run_times": ["r²SCAN+rVV10 relaxation, perturbation theory and Allen–Feldman sums in our DFT code, 5 runs (100 atoms): 2,791 to 3,205 s each on 16 vCPUs (AMD EPYC).", "r²SCAN+rVV10 relaxation, perturbation theory with a field and Allen–Feldman sums in our DFT code (100 atoms): 2,873 s on 16 vCPUs (AMD EPYC)."]}